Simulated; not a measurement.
{"formula": "BiSI", "space_group": "Pnma", "property": "spin–orbit splittings at the band edges", "method": {"name": "r²SCAN with spin–orbit coupling", "program": "dft", "known_error": "In our tests on 11 semiconductors with no atom heavier than tellurium, r²SCAN's split-off energies were typically 5% under the measured ones (in Carrier and Wei, arXiv:cond-mat/0403409), while its gaps are usually too narrow, and its spin splittings have had only one test against measurement (Sakano et al., arXiv:1205.3005)."}, "notes": ["The bands, and so the gap, were made self-consistent with spin–orbit coupling, with no atom moved.", "The crystal has an inversion, which with time reversal keeps every level twofold, so no band's spins are split.", "Coordinates of k are in the reciprocal axes of the conventional cell.", "The remaining notes are on the crystal's structure and ground state.", "Without spin–orbit coupling, the gap in r²SCAN+rVV10 of a compound of Pb, Bi or Po can be far wider than the real one, as it is in PbTe and Bi₂Te₃.", "With spin–orbit coupling a gap in r²SCAN+rVV10 is usually too narrow, so it needn't be nearer the real one than the gap without."], "caution": "The crystal's structure or ground state is in some doubt; see the notes after the results.", "structure": {"cell": {"a": 8.578, "b": 4.174, "c": 10.357}, "sites": [["Bi", "4c", 0.1298, 0.25, 0.1232], ["S", "4c", 0.3409, 0.25, 0.4521], ["I", "4c", 0.5094, 0.25, 0.8287]], "relaxed_in": "r²SCAN+rVV10", "starting_structure": "a measured one from the Crystallography Open Database"}, "values": {"r²SCAN_gap_without_the_coupling_eV": 2.1, "r²SCAN_gap_with_the_coupling_eV": 1.33, "valence_top_at": "near k = (0, 0, 0.42)", "conduction_bottom_at": "near k = (0.17, 0, 0.33)", "valence_spin_splitting_meV": 0, "valence_spin_splitting_coefficient_α_eV_Å": 0, "conduction_spin_splitting_meV": 0, "conduction_spin_splitting_coefficient_α_eV_Å": 0}, "measured": ["The measured band gap is 1.59 eV, at an unstated temperature, by optical measurement, on a single crystal, taken here to be of the form with space group Pnma (quoted by Ran et al., arXiv:1808.07618, 2018).", "A measured gap includes the effects of vibrations and of spin–orbit coupling, which usually narrow it, and an optical one is lower again by the exciton's binding. Where the gap is indirect, a value that isn't said to be direct or indirect may be the lowest direct gap.", "Measured: band gap 1.59 eV.", "Measured: optical gap 1.56 eV (light polarised E parallel to c).", "Measured: optical gap 1.58 eV (light polarised E perpendicular to c)."], "ground_state": {"method": "r²SCAN+rVV10", "program": "dft", "energy_above_hull_meV_per_atom": 0, "magnetic_order": "none"}, "notes_on_the_results": {"notes": ["Without the coupling, neither edge is a threefold level that lies clear of the other bands, so no split-off energy is given.", "The remaining notes are on the crystal's structure and ground state.", "Only estimates put some other structures of this formula higher, so one may still be lower. They rest partly on a stored DFT result in the DFT code's r²SCAN, shifted by a fit to the scale of the DFT code's r²SCAN+rVV10, and partly on a structure that a learned potential relaxed, and DFT didn't."]}, "run_times": {"this_property": ["r²SCAN single point, 2 runs (12 atoms): 9 s (36 k-points) and 15 s (120 k-points) on 4 vCPUs (AMD EPYC).", "r²SCAN single point with band energies, 2 runs (12 atoms, 36 k-points): 9 s (bands at 67 k-points) and 10 s (bands at 49 k-points) on 16 vCPUs (AMD EPYC).", "r²SCAN single point with band energies, 2 runs (12 atoms, 36 k-points): 12 s (bands at 34 k-points) and 12 s (bands at 20 k-points) on 4 vCPUs (AMD EPYC).", "r²SCAN+SOC single point with band energies (12 atoms, 36 k-points, with a search for the band edges over many further k-points): 14 s on 16 vCPUs (AMD EPYC).", "Together these used 12 vCPU-minutes."]}}